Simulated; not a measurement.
{"formula": "Bi3AsSe3", "space_group": "P2_1/m", "property": "effective masses", "method": {"name": "r²SCAN+rVV10 without spin–orbit coupling or phonons, as the bare bands' conductivity masses, averaged over each edge's carriers at 300 K", "program": "The DFT code and BoltzTraP2 26.3.1", "known_error": "In our tests on two lead chalcogenides, of whose gaps spin–orbit coupling takes much, masses without it were about four times the measured ones or more."}, "notes": ["A carrier's mass is the harmonic mean over directions.", "The distance to the next band is the least at one k-point, among the states within 0.1 eV of the edge.", "Coordinates of k are in the reciprocal axes of the conventional cell.", "The remaining notes are on the crystal's structure and ground state.", "Without spin–orbit coupling, the gap in r²SCAN+rVV10 of a compound of Pb, Bi or Po can be far wider than the real one, as it is in PbTe and Bi₂Te₃.", "With spin–orbit coupling a gap in r²SCAN+rVV10 is usually too narrow, so it needn't be nearer the real one than the gap without."], "caution": "Some of these results are doubtful; see the notes after them.", "structure": {"cell": {"a": 8.431, "b": 4.177, "c": 11.841, "beta": 93.71}, "sites": [["Bi", "2e", 0.1283, 0.25, 0.3645], ["Bi", "2e", 0.1584, 0.25, 0.881], ["Bi", "2e", 0.6295, 0.25, 0.3508], ["As", "2e", 0.1361, 0.25, 0.6317], ["Se", "2e", 0.0947, 0.25, 0.1315], ["Se", "2e", 0.6019, 0.25, 0.1188], ["Se", "2e", 0.6404, 0.25, 0.6198]], "relaxed_in": "r²SCAN+rVV10", "starting_structure": "a calculated one from the Alexandria database"}, "values": {"electron_mass_mₑ": 0.23, "electron_masses_by_direction_mₑ": {"along b": 0.15, "normal to the bc plane": 0.19, "along c": 1.4}, "electron_density_of_states_mass_mₑ": 0.81, "effective_density_of_conduction_states_at_300_K_per_cm3": 1.8e+19, "conduction_bottom_at": "near k = (0, 0.47, 0)", "distance_to_the_next_conduction_band_eV": 0.0, "hole_mass_mₑ": 0.18, "hole_masses_by_direction_mₑ": {"along b": 0.079, "at 5° from the normal to the bc plane": 0.34, "at 5° from c": 0.65}, "hole_density_of_states_mass_mₑ": 0.34, "effective_density_of_valence_states_at_300_K_per_cm3": 4.9e+18, "valence_top_at": "near k = (0.08, 0, −0.08)", "distance_to_the_next_valence_band_eV": 0.2}, "ground_state": {"method": "r²SCAN+rVV10", "program": "dft", "energy_above_hull_meV_per_atom": 59, "magnetic_order": "none"}, "notes_on_the_results": {"notes": ["Spin–orbit coupling, which is left out, takes much of HSE06's gap, so the real masses may be far from these, and even several times lighter.", "The conduction band comes within 0.02 eV of its bottom at a point near k = (0.08, 0, −0.31) too.", "With spin–orbit coupling HSE06 leaves little or no gap, so the real crystal may be a semimetal without these band edges.", "The interpolation failed our checks on a uniform k-mesh of 120 points, so these masses are from one of 336, with any finer points near the band edges."]}, "run_times": {"this_property": ["r²SCAN+rVV10 single point with band energies, 14 runs (14 atoms, 60 k-points): from 7 s (bands at 1 k-point) to 62 s (bands at 760 k-points) on 16 vCPUs (AMD EPYC), summing to 6.6 min.", "BoltzTraP2, band interpolation and Boltzmann transport (14 atoms, 7 bands, 792 irreducible k-points): 19 s on 4 vCPUs (AMD EPYC).", "BoltzTraP2, band interpolation and Boltzmann transport (14 atoms, 7 bands, 2,222 irreducible k-points): 97 s on 32 vCPUs (Intel Xeon).", "Together these used 2.6 vCPU-hours."]}}